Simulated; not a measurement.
{"formula": "SrAg2SiSe2S2", "space_group": "C2", "property": "refractive index and optical absorption", "method": {"name": "r²SCAN by independent particles, moved to HSE06's gap, without excitons, local fields, phonons or spin–orbit coupling", "program": "dft", "known_error": "In our tests on 54 crystals with direct gaps over 1.2 eV, it missed the refractive index measured below the gap by 3% on average, while Abbe numbers were about a quarter too high, and absorption near the edge was often only half the measured."}, "notes": ["The onsets share the error of HSE06's gap. In our tests on 80 compounds of Cu or Ag, HSE06 missed the measured gap by 0.35 eV on average, and was usually too narrow.", "Coordinates of k are in the reciprocal axes of the conventional cell.", "The remaining notes are on the crystal's structure and ground state.", "r²SCAN puts Cu's and Ag's filled d levels too high, so such a compound's gap is typically 0.6 to 1.1 eV too narrow, and can close."], "caution": "Some of these results are doubtful; see the notes after them.", "values": {"refractive_index_at_long_wavelengths": 2.47, "electronic_permittivity": 6.1, "refractive_index_at_589_nm": 2.65, "refractive_index_at_589_nm_by_polarisation": {"perpendicular to the bc plane": 2.51, "along b": 2.69, "along c": 2.73}, "birefringence_at_long_wavelengths": 0.175, "birefringence_at_589_nm": 0.224, "abbe_number": null, "onset_of_direct_absorption_at_1_per_μm_eV": 2.71, "onset_above_band_gap_eV": 1.39, "onset_of_direct_absorption_at_10_per_μm_eV": 3.33, "direct_absorption_at_589_nm_per_μm": 0.14, "efficiency_of_an_ideal_solar_cell_0.5_μm_thick_by_direct_absorption_percent": 6.0}, "structure": {"cell": {"a": 10.327, "b": 7.018, "c": 6.907, "beta": 131.11}, "sites": [["Ag", "4c", 0.1957, 0, 0.2095], ["Sr", "2a", 0, 0.4991, 0], ["Si", "2b", 0, 0.0152, 0.5], ["Se", "4c", 0.1589, 0.8165, 0.8476], ["S", "4c", 0.1607, 0.188, 0.4808]], "relaxed_in": "r²SCAN", "starting_structure": "a calculated one from the Open Quantum Materials Database"}, "ground_state": {"method": "r²SCAN", "program": "dft", "energy_above_hull_meV_per_atom": 22, "magnetic_order": "none"}, "notes_on_the_results": {"notes": ["Every transition is moved up by 0.51 eV, which makes the least direct gap 1.78 eV, as in HSE06. The band gap in HSE06 is 1.32 eV, and without phonons nothing is absorbed between the two.", "The transition across r²SCAN's least direct gap, at the zone-boundary point k = (1, 0, 0), is weak: its Kane energy 2|p|²/m is 0.06 eV, as a mean over polarisations. The first transition at that point whose mean Kane energy is 1 eV or more lies 1.51 eV higher.", "Direct absorption that is under 1 per μm, but can still matter in a thick piece, begins at the least direct gap of 1.78 eV.", "Some polarisation reaches 1 per μm at 2.61 eV, and at 2.79 eV all of them do, a spread of 0.17 eV. The first polarisation lies at 3° from c and the last along b, 90° apart.", "Up to 9 eV, the mean ε₂, smoothed by 0.1 eV, has peaks of 8.9 at 5.1 eV and 8.5 at 6.1 eV.", "Light of 589 nm lies above the direct gap, so the index there is the real part of a complex one, which we haven't tested and which can change fast with the wavelength. The mean index rises by 0.1613 from 656 to 486 nm, for an Abbe number of 10.2, which doesn't count, since the crystal absorbs at or near those wavelengths.", "Sunlight (AM1.5G) offers 35.4 mA/cm² above the band gap of 1.32 eV, of which a film 500 nm thick on a mirror, with no reflection at its front, absorbs 6.6 by direct transitions. With only the radiative loss of a perfect absorber with that gap, a film's efficiency would be 6.0%. With so indirect a gap a real film also absorbs with a phonon's help, as silicon does, and could be far more efficient."]}, "run_times": {"this_property": ["HSE06 single point with band energies (8 atoms, 100 k-points, bands at 2 k-points): 37 s on 16 vCPUs (AMD EPYC).", "HSE06 single point (8 atoms, 100 k-points): 92 s on 16 vCPUs (AMD EPYC).", "r²SCAN single point with independent-particle optics, 2 runs (8 atoms, 180 k-points): 27 s (1 k-point for the optics, 18 empty bands) and 6.1 min (41 empty bands, k·p interpolation between the k-points) on 4 vCPUs (AMD EPYC).", "Together these used 61 vCPU-minutes."]}}